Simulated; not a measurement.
{"formula": "CaZn2P2", "space_group": "P-3m1", "property": "relaxed structure and ground state", "method": {"name": "r²SCAN", "program": "ABINIT 10.8.3", "in_general": "The crystal is relaxed with density functional theory in ABINIT, a plane-wave PAW code, using r²SCAN, a meta-GGA functional, with spin. DFT starts from a learned potential's guess (PET-MAD or PET-OMat) where that lies near the starting structure, and from the starting structure too where the guess goes far. A few collinear magnetic orders are tried wherever a moment survives, and the relaxation keeps the starting symmetry unless such an order lowers it. All this is at 0 K, for perfectly ordered crystals, without zero-point energy, spin–orbit coupling, a Hubbard U or long-range dispersion forces. ABINIT's PAW files are the JTH set, which was made with PBE."}, "values": {"volume_Å3_per_atom": 19.01, "density_g_per_cm3": 4.07, "formation_energy_eV_per_atom": -0.851, "band_gap_eV": 1.13, "least_direct_gap_eV": 1.43, "magnetic_order": "none"}, "structure": {"cell": {"a": 4.013, "c": 6.815}, "sites": [["Ca", "1a", 0, 0, 0], ["Zn", "2d", "1/3", "2/3", 0.3667], ["P", "2d", "1/3", "2/3", 0.7366]], "relaxed_in": "r²SCAN", "starting_structure": "a measured one from the Crystallography Open Database", "before_relaxation": {"space_group": "P-3m1", "cell": {"a": 4.038, "c": 6.836}, "sites": [["Ca", "1a", 0, 0, 0], ["Zn", "2d", "1/3", "2/3", 0.3682], ["P", "2d", "1/3", "2/3", 0.7394]]}}, "measured": ["Measured at an unlisted temperature: a = 4.038 Å and c = 6.836 Å (Zeitschrift für Naturforschung B 32, 753, 1977; COD 7221217). The relaxed volume is 1.5% smaller. In the measured cell, the relaxed fractional coordinates put every atom within 0.02 Å of its measured place."], "notes_on_the_results": {"notes": ["Relaxed CaZn₂P₂: space group P-3m1, 5 atoms in the primitive cell, 19.01 Å³ per atom, 4.07 g/cm³", "Neighbours: Ca has 6 P at 2.93 Å [CaP₆ octahedron, angles 86 to 94°]. Zn has 4 P (3 at 2.42 and 1 at 2.52 Å) and 3 Zn at 2.94 Å [ZnP₄ tetrahedron]. P has 4 Zn (3 at 2.42 and 1 at 2.52 Å) and 3 Ca at 2.93 Å. The shortest Ca–Zn distance is 3.41 Å.", "Formation energy: −0.851 eV per atom, from fcc Ca (space group Fm-3m), hcp Zn (space group P6_3/mmc) and black P (space group Cmce; measured enthalpies usually start from red P or else from white P, which lies higher).", "Magnetism: no moments survive from a start with parallel spins.", "Band gap (r²SCAN): 1.13 eV, indirect, from Γ to M. The least direct gap is 1.43 eV, at Γ."]}, "run_times": {"this_calculation": ["ABINIT, r²SCAN single point, 2 runs (5 atoms): 44 s (75 k-points, spin-polarised, light settings) and 74 s (243 k-points) on 16 vCPUs.", "The learned potential PET-OMat, finite-difference Hessian to precondition DFT's relaxation, 2 runs (5 atoms): 7 to 10 s each on 4 vCPUs (Intel Xeon).", "ABINIT, r²SCAN relaxation, 2 runs (5 atoms, 3 steps): 2.3 min (75 k-points) and 3.1 min (243 k-points) on 16 vCPUs (AMD EPYC).", "ABINIT, r²SCAN single point with band energies (5 atoms, 144 k-points, bands at 94 k-points): 2.1 min on 16 vCPUs (AMD EPYC).", "Together these used 2.5 vCPU-hours."]}}